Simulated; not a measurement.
{"formula": "NaLa2InSe4", "space_group": "P2/m", "property": "effective masses", "method": {"name": "r²SCAN+rVV10 without spin–orbit coupling or phonons, as the bare bands' conductivity masses, averaged over each edge's carriers at 300 K", "program": "The DFT code and BoltzTraP2 26.3.1", "known_error": "In our tests against HSE06 with spin–orbit coupling, r²SCAN's mean masses were 8% off for the electrons of 12 semiconductors and 13% off for the holes of nine, which were mostly too light."}, "notes": ["A carrier's mass is the harmonic mean over directions.", "The distance to the next band is the least at one k-point, among the states within 0.1 eV of the edge.", "Coordinates of k are in the reciprocal axes of the conventional cell."], "caution": "The crystal's structure or ground state is in some doubt; see the notes after the results.", "values": {"electron_mass_mₑ": 0.78, "electron_masses_by_direction_mₑ": {"at 3° from [10−1]": 0.73, "along b": 0.75, "at 2° from [101]": 0.86}, "electron_density_of_states_mass_mₑ": 1.1, "effective_density_of_conduction_states_at_300_K_per_cm3": 2.8e+19, "conduction_bottom_at": "zone-boundary point k = (0.5, 0.5, −0.5)", "distance_to_the_next_conduction_band_eV": 0.05, "hole_mass_mₑ": 0.33, "hole_masses_by_direction_mₑ": {"at 18° from the normal to the ab plane": 0.26, "along b": 0.34, "at 18° from a": 0.45}, "hole_density_of_states_mass_mₑ": 0.33, "effective_density_of_valence_states_at_300_K_per_cm3": 4.7e+18, "valence_top_at": "zone-boundary point k = (0, 0, 0.5)", "distance_to_the_next_valence_band_eV": 1.74}, "structure": {"cell": {"a": 7.569, "b": 4.365, "c": 7.691, "beta": 109.26}, "sites": [["Na", "1a", 0, 0, 0], ["La", "1f", 0, 0.5, 0.5], ["La", "1g", 0.5, 0, 0.5], ["In", "1e", 0.5, 0.5, 0], ["Se", "2m", 0.2404, 0, 0.7255], ["Se", "2n", 0.2541, 0.5, 0.2698]], "relaxed_in": "r²SCAN+rVV10", "starting_structure": "a calculated one from the Alexandria database"}, "ground_state": {"method": "r²SCAN+rVV10", "program": "dft", "energy_above_hull_meV_per_atom": 77, "magnetic_order": "none"}, "notes_on_the_results": {"notes": ["The remaining notes are on the crystal's structure and ground state.", "At its size, the gap in r²SCAN+rVV10 is typically 20 to 40% too narrow, by our tests, and can be under half the real one."]}, "run_times": {"this_property": ["r²SCAN+rVV10 single point with band energies, 5 runs (8 atoms, 48 k-points): from 9 s (bands at 72 k-points) to 22 s (bands at 277 k-points) on 16 vCPUs (Intel Xeon), summing to 79 s.", "r²SCAN+rVV10 single point with band energies (8 atoms, 48 k-points, bands at 20 k-points): 16 s on 4 vCPUs (Intel Xeon).", "BoltzTraP2, band interpolation and Boltzmann transport (8 atoms, 3 bands, 591 irreducible k-points): 23 s on 4 vCPUs (AMD EPYC).", "Together these used 24 vCPU-minutes."]}}